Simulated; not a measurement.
{"formula": "TbNiAl2", "space_group": "Cmcm", "property": "relaxed structure and formation energy", "method": {"name": "r²SCAN", "program": "our DFT code", "known_error": "On compounds of trivalent lanthanides with 4f in the core in our tests, it missed measured volumes by 1.5% and five formation enthalpies by 0.1 eV per atom on average. Its competing phases and elements may have used one too. Put on one zero, their energies agreed within 0.13 meV per atom in nine of ten, but about one magnetic run in fifty ended in another state."}, "notes": ["A learned potential took the relaxation's first steps, and DFT finished it. No distortion of lower symmetry was looked for, except any that an order of spins or orbitals brings, so the crystal may be unstable against one.", "The hull is built from a list of measured and predicted phases of these elements, in the same method. Most of those were relaxed by a learned potential and then loosely by DFT, which in a few left the potential's cell as it was.", "The states at the Fermi level are averaged over about 0.1 eV.", "The formation energy is relative to hcp Tb (taken without spin, though weak 5d moments would lower it by about 20 meV per atom), ferromagnetic fcc Ni and fcc Al.", "Our list of phases has no other structure of this formula, so none was compared.", "Tb is calculated as trivalent, with its 4f electrons held in the core, so their moment and levels are left out. Its PAW file is pslibrary's, regenerated with an added f projector that was set by agreement with VASP.", "Holding 4f in the core leaves false steps in formation energy from one lanthanide to the next. The energy above the hull mostly cancels these steps. A frozen 4f shell overstates the lanthanides' contraction. In our r²SCAN tests against measured cells, insulators' volumes were typically 2% too large with Pr or Nd and 1 to 2% too small with Dy to Tm, against 0.5% too large with Y, La or Lu."], "structure": {"cell": {"a": 4.027, "b": 10.322, "c": 6.843}, "sites": [["Tb", "4c", 0, 0.0588, 0.25], ["Ni", "4c", 0, 0.7839, 0.25], ["Al", "8f", 0, 0.3378, 0.0554]], "relaxed_in": "r²SCAN", "before_relaxation": {"source": "a calculated one from the Materials Project", "space_group": "Cmcm", "cell": {"a": 4.02, "b": 10.334, "c": 6.852}, "sites": [["Tb", "4c", 0, 0.0585, 0.25], ["Ni", "4c", 0, 0.7837, 0.25], ["Al", "8f", 0, 0.3375, 0.0554]]}}, "values": {"formation_energy_eV_per_atom": -0.681, "energy_above_hull_meV_per_atom": 0, "band_gap_eV": 0.0, "states_at_fermi_level_per_eV_per_atom": 0.4, "unenhanced_sommerfeld_coefficient_mJ_per_K2_per_mol_of_atoms": 0.94, "density_g_per_cm3": 6.34, "volume_Å3_per_atom": 17.78, "magnetic_order_without_4f_moments": "none", "dimensions_of_bonding": 3, "is_polar": false, "nearest_neighbours_Å": {"Ni–Al": 2.44, "Tb–Ni": 2.84}, "neighbours": {"Tb": "3 Ni (1 at 2.84 and 2 at 3.07 Å), 10 Al (4 at 3.09, 2 at 3.17 and 4 at 3.32 Å) and 2 Tb at 3.63 Å", "Ni": "6 Al (2 at 2.44 and 4 at 2.48 Å) and 3 Tb (1 at 2.84 and 2 at 3.07 Å)", "Al": "3 Ni (1 at 2.44 and 2 at 2.48 Å), 3 Al (1 at 2.66 and 2 at 2.81 Å) and 5 Tb (2 at 3.09, 1 at 3.17 and 2 at 3.32 Å)"}, "lowest_mixture_of_other_formulas": [{"formula": "TbNi2Al3", "space_group": "P6/mmm", "share_of_atoms": 0.5, "formation_energy_eV_per_atom": -0.69, "structure_is_from": "the Materials Project"}, {"formula": "Tb3NiAl5", "space_group": "P-62m", "share_of_atoms": 0.375, "formation_energy_eV_per_atom": -0.604, "structure_is_from": "Alexandria"}, {"formula": "TbNiAl", "space_group": "Pnma", "share_of_atoms": 0.125, "formation_energy_eV_per_atom": -0.614, "structure_is_by_analogy": true}], "energy_above_that_mixture_meV_per_atom": -33}, "measured": ["The measured Néel temperature of its Tb atoms is 21.5 K, with ferrimagnetic order below 11.0 K, by magnetic measurements, on a polycrystal (Xu et al., Journal of Applied Physics, 2019). The calculation holds the 4f electrons of Tb in the core, and so leaves out their moments."], "notes_on_the_results": {"notes": ["The TbNiAl in the mixture lies 7 meV per atom below a measured form, which is in space group P-62m (COD 1522419).", "The relaxed crystal is itself among the listed phases, one from the Materials Project, and the Materials Project or the COD lists a sample in its space group.", "No lower state came from starting with parallel or opposed spins."]}, "run_times": {"relaxation_and_ground_state": ["Our DFT code, r²SCAN single point, 9 runs (8 atoms): from 9 s (240 k-points, light settings) to 21 s (240 k-points, spin-polarised, light settings) on 4 vCPUs (AMD EPYC), summing to 2.1 min.", "Our DFT code, r²SCAN single point, 4 runs (16 atoms, spin-polarised, light settings): from 12 s (120 k-points) to 19 s (150 k-points) on 16 vCPUs (AMD EPYC), summing to 58 s.", "Our DFT code, r²SCAN relaxation, 2 runs (8 atoms): 9 s (300 k-points, 5 steps) and 10 s (600 k-points, 4 steps) on 16 vCPUs (AMD EPYC).", "Our DFT code, r²SCAN single point with band energies (8 atoms, 320 k-points, bands at 286 k-points): 11 s on 16 vCPUs (AMD EPYC).", "Together these used 32 vCPU-minutes."]}}